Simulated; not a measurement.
{"formula": "Ba2YFeO5", "space_group": "Cmc2_1", "property": "electric field gradients and quadrupole couplings", "method": {"name": "r²SCAN+U (U = 2.5 eV on Fe)", "program": "dft", "known_error": "In our tests on 74 crystals, none a known magnet or with a U, 83 quadrupole couplings lay typically 10% from the measured ones, but small ones can be far off, and in four salts with nearly degenerate d orbitals Fe's Mössbauer splittings were mostly 1.6 to 3 times too large."}, "notes": ["The gradients are for atoms at rest. Vzz is the tensor's principal value of largest size. A coupling is the size of eQVzz/h, for the isotope's tabulated quadrupole moment Q (Stone, IAEA, INDC(NDS)-0833, 2021). A site's number counts its element's sites in the structure's order.", "The gradients are those of the magnetic state, whose order, uneven filling of the orbitals or slight distortion can give a site a gradient or an asymmetry that the structure's symmetry forbids. Where it makes a site's atoms differ, the largest is given. An NQR line leaves out the hyperfine field of that order, which would split it.", "The remaining notes are on the crystal's structure and ground state.", "In our tests on oxides, the gap in r²SCAN with a U missed measured ones by 0.5 eV on average, and was about as often too wide as too narrow.", "r²SCAN+U can choose the wrong magnetic order, or give one to a crystal that really has none."], "caution": "The crystal's structure or ground state is in some doubt; see the notes after the results.", "structure": {"cell": {"a": 3.527, "b": 14.986, "c": 11.297}, "sites": [["Ba", "4a", 0, 0.1068, 0], ["Ba", "4a", 0, 0.1372, 0.3504], ["Y", "4a", 0, 0.2043, 0.6448], ["Fe", "4a", 0, 0.4525, 0.2395], ["O", "4a", 0, 0.0407, 0.6681], ["O", "4a", 0, 0.2895, 0.0196], ["O", "4a", 0, 0.327, 0.277], ["O", "4a", 0, 0.3463, 0.6701], ["O", "4a", 0, 0.4956, 0.8864]], "relaxed_in": "r²SCAN+U (U = 2.5 eV on Fe)", "starting_structure": "a calculated one from the Alexandria database"}, "values": {"sites": {"Ba1": {"Vzz_1e21_V_per_m2": -16.4, "asymmetry": 0.31, "isotope": "137Ba", "quadrupole_coupling_size_MHz": 93.5, "highest_NQR_line_MHz": 47.5}, "Ba2": {"Vzz_1e21_V_per_m2": -2.64, "asymmetry": 0.08, "isotope": "137Ba", "quadrupole_coupling_size_MHz": 15.1, "highest_NQR_line_MHz": 7.55}, "Y": {"Vzz_1e21_V_per_m2": 8.11, "asymmetry": 0.56}, "Fe": {"Vzz_1e21_V_per_m2": 5.95, "asymmetry": 0.39}, "O1": {"Vzz_1e21_V_per_m2": 4.46, "asymmetry": 0.24, "Vzz_axis": "along a", "isotope": "17O", "quadrupole_coupling_size_MHz": 2.76, "highest_NQR_line_MHz": 0.818}, "O2": {"Vzz_1e21_V_per_m2": -1.07, "asymmetry": 0.56, "Vzz_axis": "at 54° to its shortest bond (to Y)", "isotope": "17O", "quadrupole_coupling_size_MHz": 0.665, "highest_NQR_line_MHz": 0.189}, "O3": {"Vzz_1e21_V_per_m2": 3.12, "asymmetry": 0.06, "Vzz_axis": "towards a neighbouring Fe", "isotope": "17O", "quadrupole_coupling_size_MHz": 1.93, "highest_NQR_line_MHz": 0.579}, "O4": {"Vzz_1e21_V_per_m2": 1.14, "asymmetry": 0.23, "Vzz_axis": "at 67° to its shortest bond (to Y)", "isotope": "17O", "quadrupole_coupling_size_MHz": 0.707, "highest_NQR_line_MHz": 0.21}, "O5": {"Vzz_1e21_V_per_m2": 3.02, "asymmetry": 0.03, "Vzz_axis": "towards a neighbouring Fe", "isotope": "17O", "quadrupole_coupling_size_MHz": 1.87, "highest_NQR_line_MHz": 0.561}}}, "ground_state": {"method": "r²SCAN+U", "program": "dft", "energy_above_hull_meV_per_atom": 74, "magnetic_order": "antiferromagnetic"}, "notes_on_the_results": {"notes": ["By Löwdin's projections, O1's p orbital along the axis of Vzz holds 1.66 electrons, and the two across it 1.73 each on average; O3's p orbital along the axis of Vzz holds 1.65 electrons, and the two across it 1.71 each on average; O5's p orbital along the axis of Vzz holds 1.65 electrons, and the two across it 1.69 each on average. These counts move charge from anions to cations, so they compare only between sites with like neighbours, and to about 0.03 electron. In our tests an imbalance of under 0.2 electron followed the gradient poorly.", "The remaining notes are on the crystal's structure and ground state.", "The crystal lies 74 meV per atom above another structure of this formula, one from the Materials Project in space group P2_1/c."]}, "run_times": {"this_property": ["r²SCAN+U single point with electric field gradients (36 atoms, 72 k-points, spin-polarised): 99 s on 16 vCPUs (AMD EPYC).", "r²SCAN+U single point (36 atoms, 72 k-points, spin-polarised): 2.5 min on 16 vCPUs (AMD EPYC).", "Together these used 66 vCPU-minutes."]}}